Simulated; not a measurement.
{"material": "amorphous W₈₀Mo₂₀", "nominal_atomic_percent": {"Mo": 20.0, "W": 80.0}, "how_its_cells_were_made": "The learned potential PET-MAD-S 1.6 cooled 6 melts of about 100 atoms (starting temperature 2900 to 3300 K) at 25 to 230 K/ps, with its pressure corrected to DFT's, to 45% of their starting temperature, and then to 300 K in a few ps. VASP, in r²SCAN at one k-point, without spin, then relaxed each glass's atoms and volume at 0 K. So fast a quench leaves more disorder than a real glass has, and the composition may really crystallise or unmix.", "cell": "Number 1 of 5. One cell's values scatter about the glass's.", "atoms_in_the_cell": {"Mo": 20, "W": 80}, "structure": {"method": "A learned potential's quench, relaxed in r²SCAN by VASP.", "cubic_cell_side_angstrom": 11.802, "positions_angstrom": {"Mo": [[9.44, 7.89, 0.39], [5.26, 9.82, 0.91], [10.36, 8.54, 9.87], [2.23, 8.9, 1.19], [10.19, 10.58, 7.95], [2.97, 8.71, 10.48], [2.4, 4.08, 10.33], [7.14, 2.44, 7.11], [6.7, 2.22, 10.09], [1.03, 8.82, 8.44], [10.04, 5.36, 1.04], [10.7, 0.18, 5.32], [5.2, 10.47, 6.4], [10.82, 0.21, 2.56], [8.69, 3.24, 5.14], [9.71, 9.98, 3.87], [2.1, 4.47, 7.64], [3.69, 8.43, 7.78], [3.66, 10.44, 3.35], [5.53, 6.8, 9.17]], "W": [[6.56, 11.55, 10.97], [11.25, 4.76, 6.38], [11.53, 0.86, 9.27], [4.89, 7.4, 11.68], [6.36, 6.83, 4.32], [7.3, 8.85, 10.85], [8.6, 8.78, 5.89], [8.62, 6.05, 5.59], [8.08, 7.11, 8.54], [0.66, 9.69, 3.48], [6.58, 5.11, 6.93], [11.08, 9.7, 1.0], [5.03, 4.62, 11.07], [7.29, 4.6, 9.44], [6.31, 7.97, 6.84], [7.67, 10.07, 8.46], [9.68, 2.96, 10.47], [0.69, 10.45, 10.53], [1.09, 2.31, 6.28], [1.54, 0.36, 4.11], [4.16, 1.79, 10.48], [6.76, 9.75, 3.98], [1.34, 11.33, 1.38], [4.07, 5.94, 6.45], [0.87, 2.11, 1.84], [0.32, 6.0, 8.95], [3.43, 11.14, 11.42], [1.57, 4.81, 5.02], [7.77, 3.82, 0.29], [9.86, 5.7, 10.21], [4.7, 3.94, 8.61], [7.14, 2.67, 2.76], [10.16, 1.97, 7.12], [4.21, 8.25, 5.1], [5.56, 5.18, 1.79], [3.03, 11.1, 8.6], [6.06, 0.07, 2.32], [3.14, 3.59, 1.13], [11.37, 2.56, 4.24], [1.47, 7.07, 6.58], [3.69, 5.26, 3.58], [10.46, 5.04, 3.75], [2.41, 9.9, 5.9], [11.58, 9.4, 6.0], [9.36, 10.77, 10.86], [8.19, 10.28, 1.54], [11.15, 7.25, 4.75], [0.02, 7.21, 2.04], [0.01, 3.41, 8.97], [8.06, 11.58, 6.22], [8.26, 1.13, 0.63], [6.06, 4.12, 4.59], [0.59, 7.42, 11.2], [9.08, 7.6, 3.13], [5.47, 0.7, 8.08], [4.42, 7.77, 2.52], [0.87, 11.59, 7.2], [9.26, 4.47, 7.86], [2.06, 7.47, 3.76], [9.91, 2.91, 2.01], [3.45, 0.62, 5.98], [10.94, 0.9, 0.01], [8.51, 0.77, 9.02], [2.97, 6.38, 9.33], [10.41, 7.36, 7.45], [6.92, 7.81, 1.76], [7.41, 6.27, 11.5], [2.66, 6.19, 0.82], [3.48, 0.95, 1.81], [6.07, 1.13, 4.95], [0.93, 4.7, 2.42], [8.01, 5.2, 2.78], [5.22, 9.85, 9.47], [1.68, 1.54, 11.07], [2.6, 1.89, 8.37], [2.74, 2.66, 3.81], [8.45, 0.53, 3.59], [4.06, 3.17, 6.12], [5.56, 2.28, 0.81], [0.19, 4.07, 11.71]]}}, "density": {"method": "The volume that VASP's r²SCAN gave after the learned potential's quench.", "known_error": "Against 31 measured amorphous metals it was 3% high on average, and its root-mean-square error in a change was 9%.", "g_per_cm3": 16.8}, "resistivity": {"method": "Calculated by the Kubo–Greenwood formula, in r²SCAN without spin, by our plane-wave PAW DFT code, at 500 eV on a shifted 3×3×3 mesh. The formula's delta function is broadened to a half-width of 0.1 eV at 1/e of its height. The conductivity is averaged over the axes. The structure is VASP's relaxed one, with no thermal motion, so the temperature enters only by the Fermi function. Spin–orbit coupling, localisation beyond the cell, and a real sample's impurities, voids and surfaces are left out.", "known_error": "It narrowly missed our bar on 93 measured amorphous metals with under 40% of Mn, Fe and Co. It was about 10% low on average, and the root-mean-square error of the logarithm was 26% (32% among films), against 53% for one constant. By a split made afterwards, the 71 that are based on transition metals give 21% against 28%, with 83% of clearly different pairs in the right order, where our bar is 85%. All ten that measure over 300 µΩ cm came out at 0.4 to 0.7 of that. Only one of the 93 held nitrogen, and none was a boride or phosphide of an early transition metal.", "cautions": ["Some of these results are doubtful; see the notes after them."], "at_300_k_microohm_cm": 134.0, "at_other_broadenings_microohm_cm": {"0.05 eV": 145.0, "0.2 eV": 124.0, "0.4 eV": 120.0}, "notes_on_the_results": {"cautions": ["In this cell, the program found no broadening at which the conductivity is level at 300 K.", "Among the checked alloys that were calculated at 100 to 200 µΩ cm, one constant did as well as this method (22%), so a small difference from another such alloy may not be real."]}}, "density_of_states": {"method": "Our sums over the same levels, in r²SCAN without spin, by our plane-wave PAW DFT code, each broadened by exp(−x²/s²) with s = 0.15 eV, and counting both spins.", "known_error": "It wasn't checked against measurements. A measured Sommerfeld coefficient is larger than the bare one, by the electrons' coupling to vibrations and spins.", "at_the_fermi_level_per_ev_and_atom": 0.68}, "run_times": ["r²SCAN ground state and Kubo–Greenwood sums in our DFT code (100 atoms): 359 s on 16 vCPUs (AMD EPYC)."]}